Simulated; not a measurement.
{"series": "Capture at the levels of H_i in α-quartz SiO₂", "what_changes": "the charge", "about": "These values are gathered from the members' own records, and the series may have further members that aren't given here. A pair of members is compared in the methods that have both. The methods disagree on it if two put it in opposite orders, each by more than any stated margin, and it's otherwise too close to tell if one is within that margin. Signs are counted likewise. A percentage is null where the mean size is within the margin. Agreement between methods doesn't show that they're right.", "quantities": [{"quantity": "the level above the valence band, in eV", "methods_and_checks": ["DFT, in supercells of 120 to 224 sites, with the screened hybrid HSE06, r²SCAN with 1/ε∞ of exact exchange (DD-r²SCAN), the middle-range hybrid HISS and plain r²SCAN. Each has its own band edges and its own curves, along the line between the two charges' minima. A small v is a vacancy. HSE06's levels passed their lab check, missing 55 measured ones, mostly in Si, Ge and GaN, by 0.13 eV on average (10% of the gap), while HISS's and r²SCAN's failed it. HSE06's differences within a host missed by 0.14 eV, nearly their own mean size, its only three in oxides were about 0.4 eV too shallow, and no gate oxide or silicon nitride was checked."], "members": [{"member": "(+1/0)", "note": "0 is never the stable charge. Its own record has further notes.", "HSE06": 5.58, "DD-r²SCAN": 7.14, "HISS": 6.27, "r²SCAN": 4.54}, {"member": "(0/-1)", "note": "0 is never the stable charge. Its own record has further notes.", "HSE06": 4.68, "DD-r²SCAN": 6.59, "HISS": 5.5, "r²SCAN": 3.87}], "agreement": {"margin": 0.03, "all methods": {"on_each_member's_sign": {"agree": 2, "disagree": 0}, "on_each_pair's_order": {"disagree": 0}}, "DD-r²SCAN against HSE06": {"on_each_member's_sign": {"agree": 2, "disagree": 0}, "on_each_pair's_order": {"disagree": 0}, "mean_difference": 1.73, "mean_absolute_difference_as_percent_of_the_mean_size": 33.8, "mean_absolute_difference_in_changes_between_members_as_percent_of_their_mean_size": 38.9}, "HISS against HSE06": {"on_each_member's_sign": {"agree": 2, "disagree": 0}, "on_each_pair's_order": {"disagree": 0}, "mean_difference": 0.755, "mean_absolute_difference_as_percent_of_the_mean_size": 14.7, "mean_absolute_difference_in_changes_between_members_as_percent_of_their_mean_size": 14.4}, "r²SCAN against HSE06": {"on_each_member's_sign": {"agree": 2, "disagree": 0}, "on_each_pair's_order": {"disagree": 0}, "mean_difference": -0.925, "mean_absolute_difference_as_percent_of_the_mean_size": 18.0, "mean_absolute_difference_in_changes_between_members_as_percent_of_their_mean_size": 25.6}}}, {"quantity": "the mean of the two charges' relaxation energies, in eV", "methods_and_checks": ["DFT, in supercells of 120 to 224 sites, with the screened hybrid HSE06, r²SCAN with 1/ε∞ of exact exchange (DD-r²SCAN), the middle-range hybrid HISS and plain r²SCAN. Each has its own band edges and its own curves, along the line between the two charges' minima. A small v is a vacancy. These missed their lab check: 20 in HSE06, mostly in GaN, were too large by 0.17 eV on average (53% of their mean), as an offset and not a factor, though changes within a host were good to 28%."], "members": [{"member": "(+1/0)", "note": "0 is never the stable charge. Its own record has further notes. HSE06's, DD-r²SCAN's, HISS's and r²SCAN's rest on an extended curve.", "HSE06": 4.73, "DD-r²SCAN": 5.08, "HISS": 4.95, "r²SCAN": 4.4}, {"member": "(0/-1)", "note": "0 is never the stable charge. Its own record has further notes.", "HSE06": 2.64, "DD-r²SCAN": 2.82, "HISS": 2.84, "r²SCAN": 2.51}], "agreement": {"margin": 0.03, "all methods": {"on_each_member's_sign": {"agree": 2, "disagree": 0}, "on_each_pair's_order": {"disagree": 0}}, "DD-r²SCAN against HSE06": {"on_each_member's_sign": {"agree": 2, "disagree": 0}, "on_each_pair's_order": {"disagree": 0}, "mean_difference": 0.265, "mean_absolute_difference_as_percent_of_the_mean_size": 7.2, "mean_absolute_difference_in_changes_between_members_as_percent_of_their_mean_size": 8.1}, "HISS against HSE06": {"on_each_member's_sign": {"agree": 2, "disagree": 0}, "on_each_pair's_order": {"disagree": 0}, "mean_difference": 0.21, "mean_absolute_difference_as_percent_of_the_mean_size": 5.7}, "r²SCAN against HSE06": {"on_each_member's_sign": {"agree": 2, "disagree": 0}, "on_each_pair's_order": {"disagree": 0}, "mean_difference": -0.23, "mean_absolute_difference_as_percent_of_the_mean_size": 6.2, "mean_absolute_difference_in_changes_between_members_as_percent_of_their_mean_size": 9.6}}}, {"quantity": "the classical barrier to capturing an electron, in eV, where the level is in the gap and the curves give one under 2.5", "methods_and_checks": ["DFT, in supercells of 120 to 224 sites, with the screened hybrid HSE06, r²SCAN with 1/ε∞ of exact exchange (DD-r²SCAN), the middle-range hybrid HISS and plain r²SCAN. Each has its own band edges and its own curves, along the line between the two charges' minima. A small v is a vacancy. These missed their lab check: half of 16 in HSE06 were 0.12 to 2.3 eV where the measured activation energy is under 0.09, so a high one doesn't show that the real capture is slow."], "members": [{"member": "(+1/0)", "note": "0 is never the stable charge. Its own record has further notes. HSE06's is 0.2 to 0.4, by where the extension begins. DD-r²SCAN's, HISS's and r²SCAN's rest on an extended curve."}, {"member": "(0/-1)", "note": "0 is never the stable charge. Its own record has further notes.", "HSE06": 0.07, "r²SCAN": 0.01}]}, {"quantity": "the classical barrier to capturing a hole, in eV, where the level is in the gap and the curves give one under 2.5", "methods_and_checks": ["DFT, in supercells of 120 to 224 sites, with the screened hybrid HSE06, r²SCAN with 1/ε∞ of exact exchange (DD-r²SCAN), the middle-range hybrid HISS and plain r²SCAN. Each has its own band edges and its own curves, along the line between the two charges' minima. A small v is a vacancy. These missed their lab check: half of 16 in HSE06 were 0.12 to 2.3 eV where the measured activation energy is under 0.09, so a high one doesn't show that the real capture is slow."], "members": [{"member": "(+1/0)", "note": "0 is never the stable charge. Its own record has further notes.", "HSE06": 0.04, "r²SCAN": 0.04}, {"member": "(0/-1)", "note": "0 is never the stable charge. Its own record has further notes. HSE06's and HISS's rest on an extended curve."}]}]}